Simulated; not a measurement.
{"formula": "Sr(ClO2)2", "space_group": "Ccce", "property": "relaxed structure and formation energy", "method": {"name": "r²SCAN+rVV10", "program": "dft", "known_error": "On layered crystals in our tests, it missed measured formation enthalpies by 0.08 eV per atom and volumes by 1.9% on average. Its competing phases and elements may have used any of our builds. Put on one zero, their energies agreed within 0.13 meV per atom in nine of ten, but about one magnetic run in fifty ended in another state."}, "notes": ["A learned potential took the relaxation's first steps, and DFT finished it. No distortion of lower symmetry was looked for, except any that an order of spins or orbitals brings, so the crystal may be unstable against one.", "The hull is built from a list of measured and predicted phases of these elements, in the same method. Most of those were relaxed by a learned potential and then loosely by DFT, which in a few left the potential's cell as it was.", "The formation energy is relative to fcc Sr (ferromagnetic in r²SCAN+rVV10, unlike the real metal; the moments lower that metal by about 8 meV per Sr atom), Cl₂ molecules and O₂ molecules.", "Our list of phases has no other structure of this formula, so none was compared.", "The gap in r²SCAN+rVV10 is typically 20 to 30% too narrow, by our tests."], "structure": {"origin_choice": 2, "cell": {"a": 5.951, "b": 12.259, "c": 5.904}, "sites": [["Sr", "4a", 0, 0.25, 0.25], ["Cl", "8f", 0, 0.5713, 0.25], ["O", "16i", 0.1566, 0.1441, 0.5975]], "relaxed_in": "r²SCAN+rVV10", "before_relaxation": {"source": "a measured one from the Crystallography Open Database", "space_group": "Ccce", "origin_choice": 2, "cell": {"a": 5.98, "b": 12.752, "c": 5.979}, "sites": [["Sr", "4a", 0, 0.25, 0.25], ["Cl", "8f", 0, 0.5746, 0.25], ["O", "16i", 0.1557, 0.1447, 0.6005]]}}, "values": {"formation_energy_eV_per_atom": -1.017, "energy_above_hull_meV_per_atom": 278, "cohesive_energy_eV_per_atom": 3.3, "band_gap_eV": 2.67, "gap_is_direct": false, "least_direct_gap_eV": 2.71, "density_g_per_cm3": 3.43, "volume_Å3_per_atom": 15.38, "magnetic_order": "none", "dimensions_of_bonding": 2, "is_polar": false, "nearest_neighbours_Å": {"Cl–O": 1.57, "Sr–O": 2.58}, "neighbours": {"Sr": "8 O (4 at 2.58 and 4 at 2.60 Å) [SrO₈ square antiprism]", "Cl": "2 O at 1.57 Å (111° apart)", "O": "1 Cl at 1.57 Å and 2 Sr at 2.58 and 2.60 Å"}, "lowest_mixture_of_other_formulas": [{"formula": "O2", "space_group": "C2/m", "share_of_atoms": 0.571, "formation_energy_eV_per_atom": -0.068, "structure_is_from": "the Materials Project"}, {"formula": "SrCl2", "space_group": "Pnma", "share_of_atoms": 0.429, "formation_energy_eV_per_atom": -2.932, "structure_is_by_analogy": true}], "energy_above_that_mixture_meV_per_atom": 278}, "measured": ["Measured at an unlisted temperature: a = 5.980 Å, b = 12.752 Å and c = 5.979 Å (Smolentsev and Naumov, Acta Crystallographica E, 2005; COD 2207380). The relaxed volume is 5.5% smaller. In the measured cell, the relaxed fractional coordinates put every atom within 0.05 Å of its measured place.", "Measured on Sr(ClO2)2 (phase not stated): density 3.23 g/cm³ (298 K).", "Measured: volume 16.28 Å³/atom (293 K, diffraction)."], "notes_on_the_results": {"notes": ["Its volume ends 6% smaller than in the measured structure from which it began. The calculation leaves out thermal and zero-point expansion.", "Through its 8 O, Sr shares edges with 4 Sr. That count leaves out Cl.", "The strongest bonds, judged by their lengths, form layers, and the shortest contact between those is Cl–Cl at 3.43 Å.", "The SrCl₂ in the mixture lies 9 meV per atom below a measured form, which is in space group Fm-3m (COD 1541509).", "No moments survive from a start with parallel spins.", "The band gap is indirect, from a point near k = (0, 0, 0.26) to the zone-boundary point k = (0, 1, 0). The least direct gap lies at the zone-boundary point k = (0, 1, 0). Here k is in the reciprocal axes of the conventional cell."]}, "run_times": {"relaxation_and_ground_state": ["r²SCAN+rVV10 single point (14 atoms, 48 k-points, spin-polarised): 12 s on 4 vCPUs (AMD EPYC).", "r²SCAN+rVV10 relaxation, 2 runs (14 atoms): 9 s (200 k-points, 2 steps) and 10 s (48 k-points, 8 steps) on 16 vCPUs (AMD EPYC).", "r²SCAN+rVV10 single point with band energies (14 atoms, 48 k-points, bands at 59 k-points): 4 s on 16 vCPUs (AMD EPYC).", "r²SCAN+rVV10 single point with band energies (14 atoms, 48 k-points, bands at 16 k-points): 10 s on 4 vCPUs (AMD EPYC).", "Together these used 7.6 vCPU-minutes."]}}